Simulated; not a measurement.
{"formula": "Sr6Co(CN2)2N3", "space_group": "P2_12_12", "property": "relaxed structure and formation energy", "method": {"name": "r²SCAN", "program": "dft", "known_error": "On compounds other than oxides and halides in our tests, it missed measured formation enthalpies by 0.06 eV per atom and volumes by 1.6% on average. Its competing phases and elements may have used any of our builds. Put on one zero, their energies agreed within 0.13 meV per atom in nine of ten, but about one magnetic run in fifty ended in another state."}, "notes": ["The hull is built from a list of measured and predicted phases of these elements, in the same method. Most of those were relaxed by a learned potential and then loosely by DFT, which in a few left the potential's cell as it was.", "In our tests the cohesive energies of 22 transition metals missed by 0.4 eV per atom on average, and a compound carries its elements' errors in proportion.", "A label such as Sr1 counts that element's sites, in the structure's order.", "Our list of phases has no other structure of this formula, so none was compared.", "Its gap is called direct or indirect in the zone of the magnetic cell, which is twice as large as the crystal's primitive cell and folds its bands.", "r²SCAN can choose the wrong magnetic order, or give one to a crystal that really has none."], "caution": "Some of these results are doubtful; see the notes after them.", "structure": {"cell": {"a": 9.853, "b": 14.619, "c": 3.856}, "sites": [["Sr", "4c", 0.0723, 0.3897, 0.4384], ["Sr", "4c", 0.0936, 0.8377, 0.9936], ["Sr", "4c", 0.2453, 0.559, 0.9385], ["Co", "2a", 0, 0, 0.5223], ["C", "4c", 0.2294, 0.2213, 0.6864], ["N", "2b", 0, 0.5, 0.9333], ["N", "4c", 0.136, 0.2498, 0.8688], ["N", "4c", 0.1659, 0.947, 0.5259], ["N", "4c", 0.1687, 0.694, 0.4675]], "relaxed_in": "r²SCAN", "before_relaxation": {"source": "a calculated one from the Materials Project", "space_group": "P2_12_12", "cell": {"a": 9.893, "b": 14.691, "c": 3.87}, "sites": [["Sr", "4c", 0.0715, 0.3897, 0.4399], ["Sr", "4c", 0.095, 0.836, 0.9938], ["Sr", "4c", 0.2463, 0.5581, 0.9408], ["Co", "2a", 0, 0, 0.5234], ["C", "4c", 0.2279, 0.2205, 0.6837], ["N", "2b", 0, 0.5, 0.9358], ["N", "4c", 0.1337, 0.2488, 0.8652], ["N", "4c", 0.1666, 0.9465, 0.5286], ["N", "4c", 0.1688, 0.6937, 0.4696]]}}, "values": {"formation_energy_eV_per_atom": -0.863, "energy_above_hull_meV_per_atom": 0, "cohesive_energy_eV_per_atom": 4.88, "band_gap_eV": 1.02, "gap_is_direct": true, "least_direct_gap_eV": 1.02, "density_g_per_cm3": 4.23, "volume_Å3_per_atom": 17.36, "magnetic_order": "antiferromagnetic", "kind_of_order_is_decided_in_this_method": true, "net_moment_μB_per_formula_unit": 0.0, "dimensions_of_bonding": 3, "is_polar": false, "nearest_neighbours_Å": {"C–N": 1.23, "Co–N": 1.81, "Sr–N": 2.51}, "neighbours": {"Sr1": "6 N (5 at 2.60 to 2.72 and 1 at 3.07 Å) [SrN₆ octahedron, uneven bonds, angles 80 to 96°]", "Sr2": "6 N at 2.51 to 3.01 Å and 1 C at 2.73 Å [2 more C at 3.50 to 3.58 Å]", "Sr3": "5 N at 2.57 to 2.94 Å and 1 C at 2.79 Å [1 more N at 3.12 Å]", "Co": "2 N at 1.81 Å (179° apart)", "C": "2 N at 1.23 Å (173° apart) and 2 Sr at 2.73 and 2.79 Å", "N1": "6 Sr (2 at 2.57, 2 at 2.60 and 2 at 2.63 Å)", "N2 and N4": "1 C at 1.23 Å and 5 Sr at 2.64 to 3.12 Å", "N3": "1 Co at 1.81 Å and 5 Sr at 2.51 to 2.78 Å"}, "shortest_distances_of_other_pairs_Å": {"Sr–Co": 3.13, "Sr–Sr": 3.53, "Co–Co": 3.86}, "lowest_mixture_of_other_formulas": [{"formula": "SrCN2", "space_group": "Pnma", "share_of_atoms": 0.375, "formation_energy_eV_per_atom": -0.982, "structure_is_from": "the Materials Project"}, {"formula": "Sr5Co2N4", "space_group": "P4/ncc", "share_of_atoms": 0.344, "formation_energy_eV_per_atom": -0.678, "structure_is_from": "the Materials Project"}, {"formula": "Sr4(CN2)N2", "space_group": "Pnma", "share_of_atoms": 0.281, "formation_energy_eV_per_atom": -0.842, "structure_is_from": "the Materials Project"}], "energy_above_that_mixture_meV_per_atom": -24}, "notes_on_the_results": {"notes": ["DFT reaches this structure both by itself and after a learned potential has taken the relaxation's first steps. No distortion of lower symmetry was looked for, except any that an order of spins or orbitals brings, so the crystal may be unstable against one.", "Through its 6 N, Sr1 shares edges with 11 Sr, and corners with 2 Sr (Sr–N–Sr 179°). Through its 6 N, Sr2 shares edges with 8 Sr, and corners with 6 Sr (Sr–N–Sr 159 to 178°). Through its 5 N, Sr3 shares edges with 8 Sr, and corners with 5 Sr (Sr–N–Sr 177 to 179°). That count leaves out Co and C.", "The formation energy is relative to fcc Sr (ferromagnetic in r²SCAN, unlike the real metal; the moments lower that metal by about 8 meV per Sr atom), ferromagnetic fcc Co (lower in r²SCAN than its usual form), graphite and N₂ molecules.", "The relaxed crystal is itself among the listed phases, one from the Materials Project, and the Materials Project or the COD lists a sample in its space group.", "Without a U, the gap in r²SCAN of a compound with moments on an open d shell can be several times too narrow."]}, "run_times": {"relaxation_and_ground_state": ["The learned potential PET-OMat, first guess at the structure, which DFT may not use (32 atoms): 8 s on 4 vCPUs (AMD EPYC).", "r²SCAN single point, 3 runs (32 atoms): from 34 s (32 k-points, light settings) to 81 s (20 k-points, spin-polarised) on 4 vCPUs (AMD EPYC), summing to 2.9 min.", "r²SCAN single point, 11 runs (spin-polarised): from 26 s (32 atoms, 32 k-points, light settings) to 73 s (64 atoms, 36 k-points) on 16 vCPUs (AMD EPYC), summing to 7.7 min.", "r²SCAN relaxation, 2 runs (32 atoms, spin-polarised): 37 s (20 k-points, 5 steps) and 77 s (32 k-points, 7 steps) on 16 vCPUs (AMD EPYC).", "r²SCAN single point with band energies, 2 runs (64 atoms, 36 k-points, spin-polarised): 88 s (bands at 4 k-points) and 2.6 min (bands at 28 k-points) on 16 vCPUs (AMD EPYC).", "Together these used 3.8 vCPU-hours."]}}